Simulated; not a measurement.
{"formula": "BaGe", "space_group": "Cmcm", "property": "surface energy and work function", "of": {"face": "(1 1 0)", "termination": "Ba, with Ge at 1.40 Å beneath it as cut"}, "method": {"name": "r²SCAN on a slab", "program": "dft", "known_error": "In our r²SCAN tests, work functions were 0.2 eV too low on average and up to 0.7 (37 faces of 16 crystals), and five elements' mean surface energies within 21% of measurement; compounds' are untested."}, "notes": ["Those differ slightly, which adds to the error of any difference between the runs, and can by itself fail a check.", "The surface stress is rough: in our test on one face of a metal, it went from 0.8 to 1.9 N/m with the mesh and the thickness.", "The cut breaks 21.2 Ba–Ge (3.45 to 3.51 Å) and 14.1 Ba–Ba (3.94 to 4.31 Å) bonds per nm², for the two new faces together.", "The slab is bare and stoichiometric. A learned potential (PET-OMat) chose its cut and starting positions, from which r²SCAN relaxed it. A reconstruction may have been missed, and no other thickness was tried."], "values": {"surface_energy_J_per_m2": 0.83, "work_function_eV": 1.69, "tensile_surface_stress_averaged_over_directions_N_per_m": 1.0, "outer_atoms_move_out_from_slab_middle_A": {"Ba": -0.04}}, "structure": {"cell": {"a": 5.08, "b": 12.061, "c": 4.322}, "sites": [["Ba", "4c", 0, 0.1365, 0.25], ["Ge", "4c", 0, 0.4361, 0.25]], "relaxed_in": "r²SCAN", "starting_structure": "a measured one from the Crystallography Open Database", "slab": {"atoms": 12, "thickness_A": 14.0, "surface_cell": {"a": 4.32, "b": 6.54, "gamma": 90.0}}}, "ground_state": {"method": "r²SCAN", "program": "dft", "energy_above_hull_meV_per_atom": 0, "magnetic_order": "none"}, "run_times": {"this_property": ["The learned potential PET-OMat, first guess at the structure, which DFT may not use (4 atoms): 10 s on 4 vCPUs (Intel Xeon).", "The learned potential PET-OMat, screening and relaxations of candidate slabs, 3 runs (at most 112 atoms): from 21 s (1 face) to 41 s (12 faces) on 16 vCPUs, summing to 86 s.", "r²SCAN relaxation in a fixed cell (12 atoms, 72 k-points, cell with vacuum, 4 steps): 35 s on 4 vCPUs (AMD EPYC).", "r²SCAN relaxation in a fixed cell, 3 runs (cell with vacuum): from 22 s (12 atoms, 54 k-points, 5 steps) to 3.0 min (32 atoms, 24 k-points, 4 steps) on 16 vCPUs, summing to 3.9 min.", "r²SCAN single point (12 atoms, 143 k-points, cell with vacuum): 85 s on 4 vCPUs (Intel Xeon Platinum 8488C).", "r²SCAN single point (12 atoms, 117 k-points, cell with vacuum): 23 s on 16 vCPUs (AMD EPYC).", "r²SCAN single point, 3 runs (4 atoms): from 18 s (1,573 k-points) to 30 s (1,638 k-points) on 4 vCPUs, summing to 72 s.", "r²SCAN single point, 3 runs: from 18 s (8 atoms, 810 k-points) to 93 s (32 atoms, 54 k-points, cell with vacuum) on 16 vCPUs, summing to 2.9 min.", "r²SCAN single point with band energies (32 atoms, 54 k-points, bands at 17 k-points, cell with vacuum): 2.1 min on 16 vCPUs (AMD EPYC).", "Together these used 3.1 vCPU-hours.", "These runs were for 4 cuts of its faces together."]}}